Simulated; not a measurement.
{"formula": "RhSnRuO6", "space_group": "P4_2nm", "property": "Mössbauer parameters", "of": {"nucleus": "119Sn"}, "method": {"name": "r²SCAN", "program": "dft", "known_error": "In our tests its isomer shifts missed 27 measured ones by 0.12 mm/s on average, and its splittings were typically a quarter off, and too large for tin(II)."}, "notes": ["The parameters are for atoms at rest. Velocities are for the γ ray of 23.87 keV. The splitting has the sign of eQVzz, for the excited level's tabulated quadrupole moment Q of −132 mb (Stone, IAEA, INDC(NDS)-0833, 2021).", "The hyperfine field rests on the calculated magnetic order, leaves out its orbital and dipolar parts, and isn't given as a value. At Sb in Pd₂MnSb it was 15% too large (Phys. Rev. C 13, OSTI 7362589).", "The isomer shift is against CaSnO₃ or SnO₂, from the density at the nucleus by a straight line that is fitted to the measured shifts of 27 sites. How well it ranks similar crystals hasn't been tested.", "Spin–orbit coupling is left out, which can move the gradients at and beside Sn. In our tests it moved some heavy elements' by next to nothing, and Bi's in Bi₂Se₃ by over half.", "The gradients are those of the magnetic state, whose order, uneven filling of the orbitals or slight distortion can give a site a gradient or an asymmetry that the structure's symmetry forbids.", "The remaining notes are on the crystal's structure and ground state.", "Without a U, r²SCAN can turn an insulating oxide or halide with moments into a metal.", "The magnetic orders were compared without spin–orbit coupling, which is strong on Ru, and can change which is lowest.", "r²SCAN can give a metal moments that are too large, or that the real one lacks, and can choose the wrong order."], "values": {"sites": {"Sn": {"isomer_shift_mm_per_s": 0.28, "quadrupole_splitting_mm_per_s": -0.68, "Vzz_1e21_V_per_m2": 8.13, "asymmetry": 0.12, "Vzz_axis": "at right angles to c", "contact_hyperfine_field_T": null}}}, "structure": {"cell": {"a": 4.584, "c": 9.454}, "sites": [["Rh", "2a", 0, 0, 0], ["Sn", "2a", 0, 0, 0.3317], ["Ru", "2a", 0, 0, 0.6638], ["O", "4c", 0.1858, 0.1858, 0.8308], ["O", "4c", 0.1954, 0.1954, 0.5028], ["O", "4c", 0.1999, 0.1999, 0.1625]], "relaxed_in": "r²SCAN", "starting_structure": "a calculated one from the Alexandria database"}, "ground_state": {"method": "r²SCAN", "program": "dft", "energy_above_hull_meV_per_atom": 73, "magnetic_order": "ferrimagnetic"}, "notes_on_the_results": {"notes": ["At Sn the calculation gives a contact hyperfine field of +1.1 T, counted as positive along the crystal's net spin moment.", "By Löwdin's projections, Sn's valence shell holds 0.85 s and 1.44 p electrons, of which the p orbital along the axis of Vzz holds 0.46 electrons, and the two across it 0.49 each on average. These counts move charge from anions to cations, so they compare only between sites with like neighbours, and to about 0.03 electron. In our tests an imbalance of under 0.2 electron followed the gradient poorly. In a few test crystals an s electron was worth about +3.6 mm/s of shift, and a p electron −0.4."]}, "run_times": {"this_property": ["r²SCAN single point with electric field gradients, 2 runs (18 atoms, spin-polarised): 50 s (432 k-points) and 2.2 min (968 k-points) on 16 vCPUs (AMD EPYC).", "r²SCAN single point (18 atoms, 512 k-points, spin-polarised): 70 s on 16 vCPUs (AMD EPYC).", "Together these used 67 vCPU-minutes."]}}